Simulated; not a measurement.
{"formula": "Ga4BiSb2Te", "space_group": "I-42m", "property": "orbital make-up of the electronic states", "method": {"name": "r²SCAN+rVV10, with Löwdin's projections of the states", "program": "our DFT code", "known_error": "In our tests on 61 crystals, our DFT code and VASP agreed within 0.05 eV on a centre and 1 point on a share nine times in ten, but another choice of orbitals often changes a share by 10 to 60% of itself, and typically moves a centre by 0.1 eV, or by 0.3 for an early metal's d and 0.7 for a metal's p."}, "notes": ["Our DFT code projects the states on free atoms' orbitals, made orthogonal by Löwdin's method, and our own script averages over energy, so counts and shares are approximate.", "A shell's centre is the mean energy of the middle 80% of its filled states, over all its element's atoms, and its marks are the means around their 10% and 90% points. Its count includes its share of the bonds, so a formally empty shell has one too.", "Energies are from the Fermi level, and states are counted down to −17 eV. A shell may have gaps between its marks, so its centre is a mean and needn't be a level. Weight in a distant band can pull a mark far out, and the centre too.", "Densities of states are of both spins, and are converged to about 5%, except beside narrow peaks and in dips. Those at the Fermi level are averaged over about 0.1 eV, so beside a steep edge they take in its tail.", "The rest of the states lies in shells that aren't named, such as most elements' outer s, or in no orbital, as between the atoms.", "These states are calculated without spin–orbit coupling, which would split Bi 6p, Sb 5p and Te 5p."], "structure": {"cell": {"a": 6.255, "c": 12.529}, "sites": [["Ga", "8i", 0.2493, 0.2493, 0.1299], ["Bi", "2a", 0, 0, 0], ["Sb", "4d", 0, 0.5, 0.25], ["Te", "2b", 0, 0, 0.5]], "relaxed_in": "r²SCAN+rVV10", "starting_structure": "a calculated one from the Alexandria database"}, "values": {"filled_shells": {"Ga 4s": {"electrons_per_atom": 1.3, "centre_eV": -7.44, "lower_mark_eV": -11.9, "upper_mark_eV": -3.1}, "Ga 4p": {"electrons_per_atom": 1.9, "centre_eV": null, "lower_mark_eV": null, "upper_mark_eV": -2.2}, "Bi 6s": {"electrons_per_atom": 1.6, "centre_eV": -11.94, "lower_mark_eV": -12.7, "upper_mark_eV": -7.0}, "Bi 6p": {"electrons_per_atom": 3.2, "centre_eV": -3.72, "lower_mark_eV": -7.4, "upper_mark_eV": -2.0}, "Sb 5s": {"electrons_per_atom": 1.5, "centre_eV": -10.6, "lower_mark_eV": -11.7, "upper_mark_eV": -5.9}, "Sb 5p": {"electrons_per_atom": 3.3, "centre_eV": -4.06, "lower_mark_eV": -7.5, "upper_mark_eV": -2.2}, "Te 5s": {"electrons_per_atom": 1.6, "centre_eV": -12.96, "lower_mark_eV": -13.4, "upper_mark_eV": -8.6}, "Te 5p": {"electrons_per_atom": 4.1, "centre_eV": -4.56, "lower_mark_eV": -7.5, "upper_mark_eV": -2.5}}, "states_at_the_fermi_level_per_eV_per_atom": 0.34, "mean_states_per_eV_per_atom_in_ranges_from_the_fermi_level": {"−1.5 to 0 eV": 0.085, "−0.3 to 0 eV": 0.25, "0 to 0.3 eV": 0.45, "0 to 1.5 eV": 0.62}, "shares_at_the_fermi_level_percent": {"Ga 4s": 27, "Ga 4p": 25, "Sb 5p": 14, "Te 5p": 10, "Bi 6p": 8, "Bi 6s": 4, "Sb 5s": 4, "Te 5s": 2, "the rest": 5}, "states_at_the_fermi_level_per_eV_per_atom_of_its_element": {"Ga 4s": 0.19, "Ga 4p": 0.17, "Bi 6s": 0.11, "Bi 6p": 0.23, "Sb 5s": 0.053, "Sb 5p": 0.2, "Te 5s": 0.056, "Te 5p": 0.28}}, "ground_state": {"method": "r²SCAN+rVV10", "program": "our DFT code", "energy_above_hull_meV_per_atom": 121, "magnetic_order": "none"}, "notes_on_the_results": {"notes": ["Part of Ga 4p lies far down, among the s bands, which pull its lower mark down to −11.7 eV, and can pull its centre too, which comes out at −4.85 eV, so neither is given as a value.", "Within 1.5 eV of the Fermi level the density of states, per eV and atom and averaged over about 0.1 eV, is highest (0.89) at +0.65 eV. It stays above half of that from +0.18 to +1.18 eV. Unaveraged, it is under 0.002, as in a gap or a very light band, from about −1.44 to −1.04 eV."]}, "run_times": {"this_property": ["Our DFT code, r²SCAN+rVV10 single point with density of states (8 atoms, 7×7×7 k-mesh, 12×12×12 k-mesh for the density of states): 34 s on 16 vCPUs (Intel Xeon)."]}}